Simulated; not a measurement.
{"formula": "HgGa4Sb4Te", "space_group": "R3m", "property": "point defect", "of": {"defect": "La on Hg's site"}, "method": {"name": "HSE06 supercell at one k-point, with the atoms held where r²SCAN+rVV10 left them after a search in PBEsol, and corrected for its size", "program": "VASP 6.6.1, with our DFT code for the band gap and the permittivities, and pydefect 0.10.1 for the correction"}, "notes": ["Charges from +1 to −1 were calculated, in a supercell of 70 atoms whose images lie 11.5 Å apart. There, at one mean-value k-point, away from Γ, VASP relaxed twelve defect structures with PBEsol, and then, with r²SCAN+rVV10, the best at each charge that the defect held. A relaxation stops, often at its first step in the second functional, once it is predicted to gain under 4 meV more in the first or 8 meV in the second, and that gain is counted. One that runs out of steps may have up to 50 meV left. The size correction (after Kumagai and Oba) uses a static permittivity of 15.3 to 15.4 by axis, from our DFT code's perturbation theory with r²SCAN. That functional gives this crystal a direct gap of only 0.22 eV, so the permittivity is a rough one, from a coarse k-mesh that avoids the points of high symmetry.", "A shallow level's depth isn't the hybrid's own, since the model takes its mass and permittivity from the study in r²SCAN.", "The remaining notes are on the crystal's structure and ground state.", "Without spin–orbit coupling, a narrow gap in r²SCAN+rVV10 of a compound of Sb, Te, Hg or Tl can be too wide as well as too narrow.", "With spin–orbit coupling a gap in r²SCAN+rVV10 is usually too narrow, so it needn't be nearer the real one than the gap without."], "caution": "Some of these results are doubtful; see the notes after them.", "structure": {"cell": {"a": 4.352, "c": 54.059}, "sites": [["Hg", "3a", 0, 0, 0], ["Ga", "3a", 0, 0, 0.196], ["Ga", "3a", 0, 0, 0.3993], ["Ga", "3a", 0, 0, 0.594], ["Ga", "3a", 0, 0, 0.7976], ["Sb", "3a", 0, 0, 0.0502], ["Sb", "3a", 0, 0, 0.245], ["Sb", "3a", 0, 0, 0.4483], ["Sb", "3a", 0, 0, 0.8466], ["Te", "3a", 0, 0, 0.6425]], "relaxed_in": "r²SCAN+rVV10", "starting_structure": "a calculated one, made by putting other elements into a structure from the Materials Project or the Crystallography Open Database and relaxing it with the learned potential PET-OMat"}, "values": {"host_band_gap_eV": 0.57, "stable_charges": [1, 0], "transition_levels": [{"charges": "+1/0", "above_valence_band_eV": 0.57, "below_conduction_band_eV": 0.0, "kind": "shallow donor"}]}, "ground_state": {"method": "r²SCAN+rVV10", "program": "our DFT code", "energy_above_hull_meV_per_atom": 15, "magnetic_order": "none"}, "notes_on_the_results": {"notes": ["VASP then ran HSE06 on four of the defect's structures and on the perfect cell, with the atoms held. Those are the states that were stable in r²SCAN or might become so, with any other spin that lay lowest in PBEsol but that neither of the two could hold, and the hybrid hasn't tested any other charge. The valence-band top is the perfect cell's highest level, moved by r²SCAN's step from its k-point to the true top, and the gap of 0.6 eV is HSE06's by our DFT code. Spin–orbit coupling is left out, and may narrow that gap by up to a few tenths of an eV.", "As the Fermi level rises through the gap, the defect's charge goes from +1 to 0. (+1/0) is shallow: no deeper state of its electron was found, and a hydrogen-like model with a calculated band mass of 0.054 free-electron masses binds it by under 0.01 eV. No negative state was found to be stable in the gap (though the crossing (+1/−1) lies only 0.46 eV inside the conduction band).", "Counting from the valence-band top, the study from r²SCAN+rVV10's energies, in the same gap, has (+1/0) shallow, under 0.01 eV from the conduction-band bottom by a hydrogen-like model.", "At a charge of +1, it has 3 Te at 3.01 to 3.52 Å, 3 Sb at 3.13 to 3.62 Å, 1 Ga at 3.26 Å and 2 Hg at 3.28 Å, where Hg had 1 Sb at 2.71 Å and 3 Te at 2.83 Å (of which 1 Te is now 4.12 Å away), and lies 1.9 Å off the site.", "Where La has a partly filled d or f shell, its levels are less sure, since its structures and spins come from semilocal functionals, and a hybrid too can misplace such a shell. At a charge of −1 the extra electrons spread widely from each of the search's usual starting structures that settled in PBEsol, whose conduction band lies too low. So four distorted starting structures were relaxed again at a k-point where that band lies 0.51 eV higher. The lowest structure that kept those electrons localised was relaxed in r²SCAN+rVV10 at the usual k-point, and kept them there too.", "These further numbers aren't settled. Another state at a charge of 0 isn't counted, since some of the charge is in a band. If it is counted, then by HSE06's own states, at +1, 0 and −1, (+1/0) lies 0.50 eV inside the conduction band. The energy of so spread an electron depends on the cell. At its one k-point, the perfect crystal's lowest empty level lies 0.65 eV above the conduction-band bottom, and the electron gains up to 0.06 eV by exchange with itself.", "With so narrow a gap in r²SCAN the bands are far from parabolic, so the band mass is rough, and so is a shallow level's depth. Only the nearest neighbours are listed, so longer bonds may be left out."], "on_the_method": {"known_error": "Twenty donors' levels were 0.13 eV from measured ones on average, but the eight deeper than 0.1 eV were 0.3 off and the worst 1.2."}}, "run_times": {"this_property": ["Our DFT code, r²SCAN single point, 2 runs (10 atoms): 8 s (49 k-points) and 14 s (169 k-points) on 4 vCPUs (AMD EPYC).", "Our DFT code, r²SCAN single point with band energies, 3 runs (10 atoms, 100 k-points): from 12 s (bands at 3 k-points) to 18 s (bands at 55 k-points) on 4 vCPUs (AMD EPYC), summing to 47 s.", "Our DFT code, HSE06 single point with band energies, 2 runs (10 atoms, 64 k-points, bands at 3 k-points): 2.3 to 2.4 min each on 16 vCPUs (AMD EPYC).", "Our DFT code, r²SCAN single point with band energies (10 atoms, 100 k-points, bands at 4 k-points): 12 s on 4 vCPUs (Intel Xeon 6975P-C).", "Our DFT code, r²SCAN DFPT permittivity and Born charges with their ground state (10 atoms, 25 k-points): 5.8 min on 4 vCPUs (AMD EPYC 9R45).", "Our DFT code, r²SCAN DFPT Γ-point phonons with their ground state (10 atoms, 25 k-points): 52 min on 4 vCPUs (Intel Xeon 6975P-C).", "pydefect, finite-size charge corrections, 13 runs: 2 to 3 s each on 4 vCPUs, summing to 27 s.", "Its runs, timed or not, include those on the perfect crystal, and the semilocal search for the defect's structures."]}}